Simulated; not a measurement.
{"formula": "V2OF5", "space_group": "P1", "property": "magnetic ground state among collinear orders", "method": {"name": "r²SCAN+U (U = 1 eV on V)", "program": "dft", "known_error": "On oxides and halides with a U in our tests, it told rightly whether a magnet has a net moment or is an antiferromagnet in 158 of 184, missed measured ordered moments by 0.3 μB on average, and gave an order to 10 of 11 that really have none. Its competing phases and elements may have used any of our builds. Put on one zero, their energies agreed within 0.13 meV per atom in nine of ten, but about one magnetic run in fifty ended in another state."}, "notes": ["The moments are spins alone, and a site's is that within a sphere whose radius is about 0.4 of its atom's shortest bond.", "A label such as V1 counts that element's sites, in the structure's order.", "In our tests on five chlorides and bromides, the gap in r²SCAN with a U was up to 1.5 eV too narrow. We have tested no fluoride, whose gap may be several eV too narrow."], "caution": "Some of these results are doubtful; see the notes after them.", "values": {"magnetic_order": "ferromagnetic", "kind_of_order_is_decided_in_this_method": false, "net_moment_μB_per_formula_unit": 3.0, "magnetisation_T": 0.35, "site_moments_μB": {"V1": 1.44, "V2": 0.91, "V3": 0.88, "V4": 0.88, "V5": 1.45, "V6": 1.45, "V7": 1.43, "V8": 0.88, "O1": -0.19, "O2": -0.18, "O3": -0.18, "O4": -0.18}, "list_of_orders": [{"order": "parallel spins", "energy_meV_per_magnetic_atom": 0}, {"order": "spins opposed in none of the V1–V4 pairs at 3.48 Å, none of the V3–V6 pairs at 3.48 Å, none of the V2–V7 pairs at 3.50 Å, none of the V2–V5 pairs at 3.70 Å, all of the V3–V8 pairs at 3.70 Å and none of the V4–V7 pairs at 3.74 Å", "energy_meV_per_magnetic_atom": 0.1}, {"order": "spins opposed in none of the V1–V4 pairs at 3.48 Å, none of the V3–V6 pairs at 3.48 Å, none of the V2–V7 pairs at 3.50 Å, none of the V2–V5 pairs at 3.70 Å, none of the V3–V8 pairs at 3.70 Å and all of the V4–V7 pairs at 3.74 Å", "energy_meV_per_magnetic_atom": 0.2}, {"order": "spins opposed in all of the V1–V4 pairs at 3.48 Å, all of the V3–V6 pairs at 3.48 Å, all of the V2–V7 pairs at 3.50 Å, all of the V2–V5 pairs at 3.70 Å, all of the V3–V8 pairs at 3.70 Å and all of the V4–V7 pairs at 3.74 Å", "energy_meV_per_magnetic_atom": 63}]}, "structure": {"cell": {"a": 5.151, "b": 5.321, "c": 16.986, "alpha": 83.08, "beta": 81.5, "gamma": 61.22}, "sites": [["V", "1a", 0, 0, 0], ["V", "1a", 0.1114, 0.1419, 0.63], ["V", "1a", 0.2193, 0.2715, 0.2427], ["V", "1a", 0.3537, 0.3537, 0.8837], ["V", "1a", 0.4925, 0.4984, 0.4985], ["V", "1a", 0.6267, 0.6241, 0.1262], ["V", "1a", 0.7459, 0.7313, 0.7496], ["V", "1a", 0.8544, 0.9085, 0.3784], ["O", "1a", 0.013, 0.4084, 0.6873], ["O", "1a", 0.2131, 0.211, 0.9571], ["O", "1a", 0.7569, 0.1825, 0.4317], ["O", "1a", 1.0063, 0.4194, 0.1696], ["F", "1a", 0.0405, 0.0267, 0.2846], ["F", "1a", 0.2036, 0.8226, 0.5635], ["F", "1a", 0.2191, 0.835, 0.0894], ["F", "1a", 0.2504, 0.6696, 0.4122], ["F", "1a", 0.2744, 0.2897, 0.5371], ["F", "1a", 0.2874, 0.6847, 0.939], ["F", "1a", 0.4649, 0.4623, 0.2143], ["F", "1a", 0.4491, 0.0762, 0.8085], ["F", "1a", 0.4872, 0.0698, 0.33], ["F", "1a", 0.5104, 0.8973, 0.6612], ["F", "1a", 0.5207, 0.5406, 0.7937], ["F", "1a", 0.5345, 0.946, 0.1842], ["F", "1a", 0.7047, 0.7086, 0.4618], ["F", "1a", 0.7044, 0.3105, 0.0631], ["F", "1a", 0.7264, 0.325, 0.5864], ["F", "1a", 0.7605, 0.1621, 0.9119], ["F", "1a", 0.7712, 0.7846, 0.0354], ["F", "1a", 0.9715, 0.5541, 0.3177], ["F", "1a", 0.9637, 0.9351, 0.7107], ["F", "1a", 0.9751, 0.597, 0.8393]], "relaxed_in": "r²SCAN+U (U = 1 eV on V)", "starting_structure": "a calculated one from the Materials Project"}, "ground_state": {"method": "r²SCAN+U", "program": "dft", "energy_above_hull_meV_per_atom": 0}, "notes_on_the_results": {"notes": ["By their coarse meshes of k-points, the list's energies can be several meV off.", "The magnetic order is undecided, since the lowest states are too close to rank with confidence. One of them has opposed spins and no net moment, and the values are for another. The pairs that O or F bridges at over 140° are V–O–V at 3.49 Å (153 to 157°); and V–F–V at 3.68 to 3.85 Å (144 to 155°).", "This is the lowest state found from 50 collinear starts. The list's distances and energies, per V, are from rougher runs with fewer k-points, on the structure relaxed from parallel spins. In the rougher runs, an opposed order at +3.0 meV per V has a gap in r²SCAN+U that is 0.17 eV wider than parallel spins'. The list leaves out further states, from +0.3 up.", "The electrons with a U may settle in several states, and this is the lowest that a search found in this cell."]}}